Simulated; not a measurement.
{"subject": "Segregation of B to the coincidence interface of Ru(0001) with N-terminated WC-type TaN(0001)", "series": ["Guests at the coincidence interface of Ru(0001) with N-terminated WC-type TaN(0001), in which the guest changes", "B at the interfaces of Ru (hcp), in which the other material or the faces that meet changes"], "method": "Plane-wave PAW r²SCAN, at a cutoff of 510 eV, with no spin–orbit coupling, zero-point energy or entropy. The periodic cell has 187 sites and one guest for every 1.01 nm² of the interface, 10.8 Å from its images. Its size is fixed, and its second interface, whose atoms are held, is 12.3 Å away across the Ru. The learned potential PET-MAD proposed forms at the interface from 72 starts. r²SCAN relaxed 7 of those forms, mostly the likeliest to be lowest. The perfect crystal, in a cell of 96 sites, was searched likewise. The starts had the guest both on sites and in holes, and an atom that it replaces goes to the perfect crystal. A guest beside a vacancy wasn't tried, and a large one may lie lower there. Nor was it tried on the sites of the TaN or inside that, where it may lie lower. Relaxations ran to 0.015 eV/Å, looser than the program's default, on 4 k-points with a Gaussian smearing of 0.25 eV. Each energy is a single point on 25 k-points, at a smearing of 0.15 eV, with a search for lower electronic states, extrapolated to no smearing. In those the program solves a few k-points and interpolates to the rest, which isn't its default, and the search's trials take a coarser mesh. The other cells' meshes are about as dense. The other methods are such single points on r²SCAN's lowest structures, scaled to their own volume of Ru: PBEsol (480 eV, lengths × 0.9954) and RPBE (480 eV, lengths × 1.0116). Neighbours are an element's atoms up to 1.25 times as far as its nearest. A segregation energy is a form's energy less that of the guest's lowest form in the perfect crystal, so a negative one means that the interface binds it. Whether the guest would dissolve or precipitate isn't tested.", "known_errors": "In our tests on 6 cases at interfaces, twice the area moved the lowest segregation energy by 0.04 eV on average (8% of the mean size, and at most 0.11 eV), and the change in the work of separation by 0.07 eV on average (8% of the mean size, and at most 0.18 eV). Harder searches on other potentials found a form over 0.05 eV lower, in the bulk or at the interface, in none of 20 random cases, and on the faces in 4 of 20. None of those tests had a compound wire or SiO2. ", "lab_check": "Too few measurements could be compared to pass or fail our segregation energies at interfaces. Against the only one, a loosely measured enthalpy at Al's interface with Al₂O₃, r²SCAN bound the guest too weakly, by 57% of the measured size.", "clean_interface": {"method": "r²SCAN", "surface_cells_of_wire_and_partner": [16, 13], "angle_between_their_shortest_lattice_vectors_deg": 13.9, "wire_strain_percent": 0, "partner_principal_strains_percent": [2.2, 2.2], "wire_thickness_A": 12.3, "partner_thickness_A": 10.0, "wire_atoms_in_a_full_layer": 16, "wire_atoms_added_at_the_interface": 0, "wires_outer_layers": [{"atoms": 16, "spacing_from_the_partners_first_layer_A": 1.81}], "pairs_across_the_interface": {"Ru-N": {"shortest_A": 1.97, "within_2.6_A": {"pairs_per_nm2": 18.7, "mean_A": 2.11}}, "Ru-Ta": {"shortest_A": 2.98, "within_3.79_A": {"pairs_per_nm2": 35.5, "mean_A": 3.43}}}, "work_of_separation_J_m2": 3.05, "work_of_parting_one_layer_within_the_wire_J_m2": 5.81, "found_by": "learned potentials' searches over translations and the number of the wire's atoms, with the lowest forms relaxed in r²SCAN. The orientation and termination were chosen, and the interface was kept sharp."}, "in_the_perfect_crystal": [{"form": "interstitial", "r²SCAN": {"nearest_site_of_the_clean_cell_A": 1.89, "guest_to_neighbours_A": {"Ru": [2.02, 2.02, 2.02, 2.02, 2.02, 2.02]}, "guest_Voronoi_volume_A3": 8.2, "largest_move_of_the_host_A": 0.13, "guest_Bader_charge_e": -0.12}}, {"form": "in place of Ru", "r²SCAN": {"site_without_the_guest": {"neighbours": "12 Ru at a mean 2.67 Å", "Voronoi_volume_A3": 13.5}, "guest_off_that_site_A": 0.63, "guest_to_neighbours_A": {"Ru": [2.19, 2.2, 2.45, 2.46, 2.48, 2.48]}, "guest_Voronoi_volume_A3": 12.8, "largest_move_of_the_host_A": 0.06, "guest_Bader_charge_e": -0.16, "above_the_lowest_eV": 1.07}}], "at_the_interface": [{"form": "in place of Ru, 0.4 Å from the plane", "such_places_per_nm2": 2.96, "r²SCAN": {"site_without_the_guest": {"neighbours": "1 N at a mean 1.99 Å and 9 Ru at a mean 2.66 Å", "Voronoi_volume_A3": 12.8}, "guest_off_that_site_A": 1.08, "guest_to_neighbours_A": {"N": [1.4]}, "guest_Voronoi_volume_A3": 11.7, "largest_move_of_the_host_A": 0.1, "guest_Bader_charge_e": 0.9, "segregation_energy_eV": -0.76}}, {"form": "interstitial, 1.7 Å from the plane", "such_places_per_nm2": 0.99, "r²SCAN": {"nearest_site_of_the_clean_cell_A": 1.81, "guest_to_neighbours_A": {"Ru": [2.0, 2.0, 2.0, 2.07, 2.08, 2.08]}, "guest_Voronoi_volume_A3": 8.5, "largest_move_of_the_host_A": 0.21, "guest_Bader_charge_e": -0.02, "segregation_energy_eV": -0.73}}, {"form": "in place of Ru, 1.6 Å from the plane", "such_places_per_nm2": 2.96, "r²SCAN": {"site_without_the_guest": {"neighbours": "1 N at a mean 2.12 Å and 9 Ru at a mean 2.69 Å", "Voronoi_volume_A3": 12.8}, "guest_off_that_site_A": 1.3, "guest_to_neighbours_A": {"Ru": [2.02, 2.03, 2.05, 2.06, 2.37], "N": [2.75, 3.23, 3.41]}, "guest_Voronoi_volume_A3": 11.7, "largest_move_of_the_host_A": 0.18, "guest_Bader_charge_e": 0.04, "segregation_energy_eV": -0.54}}, {"form": "in place of Ru, 1.5 Å from the plane", "such_places_per_nm2": 2.96, "r²SCAN": {"site_without_the_guest": {"neighbours": "1 N at a mean 2.17 Å and 9 Ru at a mean 2.65 Å", "Voronoi_volume_A3": 12.7}, "guest_off_that_site_A": 0.8, "guest_to_neighbours_A": {"Ru": [2.05, 2.13, 2.29, 2.32, 2.36, 2.38]}, "guest_Voronoi_volume_A3": 11.7, "largest_move_of_the_host_A": 0.57, "guest_Bader_charge_e": -0.02, "segregation_energy_eV": -0.42}}, {"form": "interstitial, 1.8 Å from the plane", "such_places_per_nm2": 2.96, "r²SCAN": {"nearest_site_of_the_clean_cell_A": 1.72, "guest_to_neighbours_A": {"Ru": [1.99, 2.0, 2.01, 2.06, 2.07, 2.08]}, "guest_Voronoi_volume_A3": 8.4, "largest_move_of_the_host_A": 0.29, "guest_Bader_charge_e": -0.05, "segregation_energy_eV": -0.41}}, {"form": "in place of Ru, 1.6 Å from the plane (the tightest site)", "such_places_per_nm2": 2.96, "r²SCAN": {"site_without_the_guest": {"neighbours": "2 N at a mean 2.23 Å, 9 Ru at a mean 2.69 Å and 3 Ta at a mean 3.49 Å", "Voronoi_volume_A3": 12.6}, "guest_off_that_site_A": 0.79, "guest_to_neighbours_A": {"Ru": [2.11, 2.11, 2.13, 2.2], "N": [2.82, 3.05]}, "guest_Voronoi_volume_A3": 12.0, "largest_move_of_the_host_A": 0.44, "guest_Bader_charge_e": 0.03, "segregation_energy_eV": -0.32}}, {"form": "in place of Ru, 3.1 Å from the plane (the roomiest site)", "such_places_per_nm2": 2.96, "r²SCAN": {"site_without_the_guest": {"neighbours": "12 Ru at a mean 2.67 Å", "Voronoi_volume_A3": 13.5}, "guest_off_that_site_A": 0.65, "guest_to_neighbours_A": {"Ru": [2.18, 2.22, 2.24, 2.36, 2.4, 2.72]}, "guest_Voronoi_volume_A3": 12.5, "largest_move_of_the_host_A": 0.4, "guest_Bader_charge_e": -0.08, "segregation_energy_eV": 0.72}}], "lowest_form": {"segregation_energy_eV": {"r²SCAN": -0.76, "PBEsol": -0.64, "RPBE": -0.62}, "agreement": "The methods agree on the sign. In r²SCAN, PBEsol and RPBE the interface binds the guest. They span 0.14 eV, or 18% of the largest."}, "cohesion": {"method": "The cell is parted between its two materials by 13 Å of vacuum, with a dipole correction, and relaxed. The change in the work of separation is the guest's energy on the faces less that in its lowest form at the interface (Rice and Wang's measure), so a positive one strengthens it and a negative one embrittles it. This is ideal brittle parting, with no plasticity, and it matters only as far as the guest gathers there. r²SCAN relaxed 3 of the potential's forms on the faces. The two materials stay joined at the cell's second interface.", "lab_check": "This sort missed its lab check, of the sign of a guest's effect on adhesion. With the guest in the lowest form that counted on either face, r²SCAN (in some cases r²SCAN+rVV10) had the right sign in 12 of 13 cases where it lowers a measured adhesion, and in 6 of 11 where it raises one (3 of 11 before we found values on oxides' faces unsound, and stopped counting them). With the guest kept on the wire's face those were 9 of 13 and 9 of 11. Most of the measurements are loose, and a bare face can be far more reactive than a real one.", "doubts": ["Some of these results are doubtful; see the notes after them."], "with_the_guest_on_the_face_of_the_wire": {"form": "added, 1.2 Å beyond the outermost plane of the face of Ru", "r²SCAN": {"guest_to_neighbours_A": {"Ru": [2.01, 2.01, 2.01]}, "largest_move_of_the_host_A": 0.12, "guest_Bader_charge_e": 0.02, "change_in_work_function_eV": 0.12, "segregation_energy_eV": -1.16}, "change_in_work_of_separation_eV_per_guest": {"r²SCAN": -0.4, "PBEsol": -0.46, "RPBE": -0.3}, "at_this_coverage": {"r²SCAN": {"J_m2": -0.06, "percent_of_the_clean_work": -2.1}}, "agreement": "The methods agree on the sign. In r²SCAN, PBEsol and RPBE it lowers the work of this parting, which isn't the easiest. They span 0.16 eV, or 35% of the largest."}, "with_the_guest_on_the_face_of_the_other_material": {"form": "added, 0.5 Å beyond the outermost plane of the face of TaN", "r²SCAN": {"guest_to_neighbours_A": {"N": [1.49, 1.49, 1.49]}, "largest_move_of_the_host_A": 0.33, "guest_Bader_charge_e": 2.18, "change_in_work_function_eV": -0.09, "segregation_energy_eV": -2.37}, "change_in_work_of_separation_eV_per_guest": {"r²SCAN": -1.61, "PBEsol": -1.81, "RPBE": -1.31}, "at_this_coverage": {"r²SCAN": {"J_m2": -0.25, "percent_of_the_clean_work": -8.3}}, "agreement": "The methods agree on the sign. In r²SCAN, PBEsol and RPBE it lowers the work of separation of the interface. They span 0.50 eV, or 28% of the largest."}, "notes_on_the_results": {"doubts": ["So its faces are metastable, and the value of a guest that disturbs them is unsure by up to about 0.5 eV."]}}, "structure": {"about": "The lowest form at the interface, relaxed in r²SCAN, in Å, from the guest outwards. The interface is normal to z.", "cell": [[10.817, 0.0, 0.0], [-5.409, 9.368, 0.0], [-5.409, 3.123, 22.328]], "atoms": "B 0.00 0.00 0.00; N -0.48 0.03 1.31; Ru 0.49 -1.94 -0.50; Ru 1.92 0.55 -0.56; Ru 0.39 -0.31 -2.55; Ru 0.44 2.80 -0.58; Ta 0.86 1.12 2.52; N 2.47 0.63 1.37; Ta 0.04 -1.76 2.47; Ru -2.33 -1.92 -0.40; N 1.72 -2.24 1.23; N 0.45 2.79 1.39; Ta -2.08 0.42 2.52; N -1.21 -2.93 1.20; Ru -0.92 1.99 -2.60; Ru -2.23 -0.32 -2.56; N -2.44 2.09 1.34; N -3.22 -0.78 1.23; Ru -2.24 2.72 -0.53; Ru -3.59 0.38 -0.54; Ru 3.16 -1.84 -0.41; Ru 1.79 2.03 -2.63; Ru -0.92 -2.66 -2.57; N -0.39 -0.08 3.97; Ta 2.95 -1.05 2.49; Ru 3.16 -0.34 -2.59; Ru 1.80 -2.68 -2.58; Ru 3.14 2.87 -0.53; Ta -1.23 3.31 2.48; Ru -0.95 -4.20 -0.48; Ta -2.87 -2.46 2.48; Ru 4.58 0.51 -0.53; Ru 1.82 -4.33 -0.49; N 2.53 0.63 3.99; Ru -0.91 0.46 -4.69; N 1.70 -2.25 3.95; Ru -3.61 2.02 -2.57; Ta 3.78 1.82 2.50; N 0.45 2.81 3.99; N 4.60 -1.55 1.25; Ta 1.71 4.00 2.50; Ru 1.79 0.46 -4.71; N -1.21 -2.95 3.94; Ru 0.44 -1.87 -4.69; Ta 2.10 -3.92 2.47; N -2.48 2.10 3.98; N -3.31 -0.79 3.96; Ta -4.14 2.56 2.48; Ru 0.44 2.80 -4.74; Ta -4.95 -0.32 2.45; Ru -2.26 -1.88 -4.70; Ta 0.86 1.12 5.38; Ru 4.51 2.02 -2.56; Ru 0.44 -5.01 -2.57; Ta 0.03 -1.76 5.37; Ru -4.93 2.75 -0.42; N -5.41 1.39 1.25; Ta -2.06 0.40 5.38; Ru 4.48 -2.67 -2.58; Ru -2.26 2.80 -4.72; Ru -3.61 0.46 -4.69; Ru 3.14 -1.89 -4.71; N 3.83 -4.38 1.35; Ru 5.76 -1.90 -0.54; Ru 4.43 -4.27 -0.55; Ta 2.95 -1.04 5.38; N 4.62 -1.52 3.96; N -4.54 4.23 1.22; Ru 3.15 2.81 -4.72; Ru -0.91 -4.22 -4.71; Ru 5.84 -0.33 -2.57; Ta -1.22 3.29 5.37; Ru 3.14 -5.00 -2.62; Ta 5.05 -3.18 2.50; Ru 4.50 0.47 -4.70; N -1.63 4.97 3.97; Ta -2.88 -2.47 5.37; Ru 1.79 -4.23 -4.72; N -0.39 -0.08 6.77; N -5.38 1.36 3.96; Ru 0.45 -0.33 -6.87; Ta 1.70 4.01 5.37; Ta 2.11 -3.92 5.37; Ru -2.26 -0.32 -6.85; Ru -0.91 2.01 -6.89; Ta -4.14 2.56 5.37; N 2.53 0.62 6.77; Ta -4.96 -0.32 5.38; N 0.45 2.81 6.76; N 1.70 -2.25 6.79; N -4.55 4.25 3.95; Ru -0.90 -2.65 -6.83; Ru -4.97 2.81 -4.70; Ru 1.80 2.02 -6.88; N -1.21 -2.95 6.79; N -2.48 2.09 6.77; Ru 3.15 -0.32 -6.86; Ru 1.80 -2.67 -6.86; N -3.30 -0.79 6.80; Ru 5.85 -1.89 -4.70; Ru 4.50 -4.23 -4.72; N 6.72 -3.73 1.36; Ru -3.62 2.01 -6.84; Ta 5.03 -3.20 5.38; Ru 7.21 -2.67 -2.58; Ru 5.85 -5.01 -2.63; Ta -6.20 4.74 2.47; Ru 7.11 -4.19 -0.55; N -7.46 3.49 1.35; N 4.62 -1.52 6.80; Ta 0.85 1.11 8.25; Ru 4.50 2.02 -6.86; Ta 0.04 -1.77 8.27; Ru 0.44 -5.00 -6.85; Ta -2.07 0.42 8.27; N -1.64 4.97 6.77; N 6.70 -3.67 3.98; Ru 4.50 -2.66 -6.86; N -4.11 -3.67 6.77; N -5.38 1.35 6.80; Ta 2.95 -1.06 8.26; Ta -1.22 3.30 8.25; Ru 5.85 -0.32 -6.83; Ru -0.89 0.45 -8.99; Ta -7.04 1.84 5.38; Ru 3.14 -5.01 -6.88; Ta -2.87 -2.47 8.26; N -7.45 3.53 3.98; Ru 1.80 0.46 -9.01; N -4.56 4.25 6.79; Ru 0.46 -1.89 -9.01; Ta 1.71 4.00 8.25; N -0.39 -0.06 9.40; Ru -2.25 -1.88 -8.97; Ru 0.45 2.80 -9.03; Ta -6.21 4.73 5.37; Ta -4.15 2.56 8.26; Ru 7.21 -4.23 -4.72; Ru -3.61 0.46 -8.96; Ta -4.96 -0.32 8.30; Ru 3.14 -1.89 -8.97; Ru -2.26 2.80 -9.01; N 2.47 0.62 9.39; N 0.45 2.80 9.35; N 1.71 -2.25 9.50; N -2.46 2.14 9.39; Ru 3.14 2.83 -9.00; Ru -0.91 -4.21 -9.01; N -1.22 -2.94 9.50; Ru 4.50 0.47 -8.96; N -3.24 -0.80 9.51; Ru 1.79 -4.23 -9.01; Ta 5.05 -3.19 8.27; Ru 8.57 -5.01 -2.59; Ru 7.20 -2.66 -6.86; Ru 5.85 -5.00 -6.89; Ta -3.31 5.44 8.27; Ru -4.96 2.81 -8.97; N 4.58 -1.57 9.51; N -7.45 3.53 6.77; N -1.61 4.96 9.40; Ru 5.85 -1.88 -8.96; Ru 4.48 -4.24 -9.00; Ta -7.05 1.81 8.27; N -5.41 1.41 9.51; Ru 0.51 -0.30 -11.15; Ru -2.25 -0.24 -11.04; Ru -0.92 2.05 -11.09; N -4.56 4.24 9.50; Ta -6.21 4.73 8.27; Ru -0.88 -2.56 -11.08; Ru 1.78 2.00 -11.09; Ru 3.17 -0.40 -11.03; Ru 1.88 -2.73 -11.08; Ru -3.69 2.04 -11.03; Ru 8.56 -4.99 -6.87; Ru 4.43 1.99 -11.04; Ru 0.34 -5.03 -11.08; Ru 4.56 -2.71 -11.04; Ru 7.20 -4.22 -9.01; Ru 5.85 -0.32 -11.00; N -7.48 3.51 9.40; Ru 3.13 -5.06 -11.15; Ru 7.26 -2.60 -11.03; Ru 5.88 -5.01 -11.09; N -9.50 5.65 9.39; Ru 8.52 -4.96 -11.15"}, "run_times": ["relaxations with the learned potential PET-MAD, which propose the guest's sites, 4 runs (96 to 187 atoms): 93 to 910 s each on 16 vCPUs (AMD EPYC, Intel Xeon).", "r²SCAN relaxation, 3 runs (96 to 97 atoms): 80 to 240 s each on 8 vCPUs (AMD EPYC, Intel Xeon).", "r²SCAN single point, with a search for lower electronic states, in the DFT code, 3 runs (96 to 97 atoms): 664 to 714 s each on 8 vCPUs (AMD EPYC).", "PBEsol stresses of the perfect crystal, for its lattice, in the DFT code (2 atoms): 13 s on 16 vCPUs (AMD EPYC).", "PBEsol single point, with a search for lower electronic states, in the DFT code, 2 runs (96 to 97 atoms): 567 to 578 s each on 8 vCPUs (AMD EPYC, Intel Xeon).", "RPBE stresses of the perfect crystal, for its lattice, in the DFT code (2 atoms): 13 s on 16 vCPUs (AMD EPYC).", "RPBE single point, with a search for lower electronic states, in the DFT code, 2 runs (96 to 97 atoms): 588 to 767 s each on 8 vCPUs (AMD EPYC, Intel Xeon).", "r²SCAN relaxation, 9 runs (187 to 188 atoms): 309 to 939 s each on 16 vCPUs (AMD EPYC, Intel Xeon).", "r²SCAN single point, with a search for lower electronic states, in the DFT code, in which at least one calculation stopped for want of memory (187 atoms): 2,341 s on 16 vCPUs (AMD EPYC).", "r²SCAN single point, with a search for lower electronic states, in the DFT code, 2 runs (187 atoms): 135 to 385 s each on one H200.", "r²SCAN relaxation, 5 runs (187 to 188 atoms): 16 to 42 s each on one H100.", "r²SCAN single point, with a search for lower electronic states, in the DFT code, 10 runs (187 to 188 atoms): 81 to 364 s each on one H100.", "PBEsol single point, with a search for lower electronic states, in the DFT code (187 atoms): 970 s on 16 vCPUs (AMD EPYC).", "PBEsol single point, with a search for lower electronic states, in the DFT code, 2 runs (187 atoms): 44 to 80 s each on one H200.", "RPBE single point, with a search for lower electronic states, in the DFT code (187 atoms): 950 s on 16 vCPUs (AMD EPYC).", "RPBE single point, with a search for lower electronic states, in the DFT code, 2 runs (187 atoms): 51 to 85 s each on one H200.", "r²SCAN relaxation (187 atoms): 21 s on one H200.", "PBEsol single point, with a search for lower electronic states, in the DFT code, 3 runs (187 to 188 atoms): 51 to 67 s each on one H100.", "RPBE single point, with a search for lower electronic states, in the DFT code, 3 runs (187 to 188 atoms): 58 to 73 s each on one H100."]}